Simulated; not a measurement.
{"material": "amorphous Sr₀.₉Nb₀.₁O₁.₁₅ on GaP", "family": "amorphous insulators on silicon, germanium and other cubic channels", "design": {"channel": "GaP", "host": "Sr", "guest": "Nb", "share": 0.1, "nitrogen": 0}, "what": "one periodic stack of amorphous Sr₀.₉Nb₀.₁O₁.₁₅ and GaP(001), with two interfaces", "formula": "Ga48Nb6Sr49O76P40", "method": "A stack is periodic, with two abrupt interfaces on GaP(001), and has no native oxide, interlayer, hydrogen or fixed charge. Both of the channel's faces end in Ga. The insulator has just enough extra anions to take the electrons of the faces' cut bonds. The insulator was melted and quenched between the faces by the learned potential PET-MAD, with every mass set to 25 u, under restraints that keep the channel whole, its back bonds free of anions, the anions apart and the film unpolarised. Then r²SCAN relaxed it for up to about eight steps at one k-point, with the channel's inner planes held, and lined up the two sides by the potentials at their atoms. The insulator's edges are medians over 6 cells of the glass alone, which PET-MAD quenched and r²SCAN relaxed. They are from PBE0 with 1/ε∞ of exact exchange, in one snapshot of PET-MAD's zero-point and 300 K vibrations. The channel's edges are HSE06's at r²SCAN's lattice, with the valence edge raised as spin–orbit coupling raises r²SCAN's. The code is our DFT code, but for the channel's lattice and spin–orbit shift and the glass's ε∞, which are VASP's.", "check_against_measurements": {"summary": "This method failed its check, against internal photoemission from one group on 12 channels and photoemission from seven groups on silicon. Between channels, a change in the insulator's conduction edge over the channel's valence edge was 0.68 eV off (root mean square), where 0.5 was allowed and predicting no change gives 0.70. A change of insulator was 0.69 eV off for electrons, against 0.64, and 0.87 for holes, against 0.92. Without silica, both were about twice as far off as predicting no change. Against internal photoemission, the conduction edges of insulators other than silica lay 0.5 eV too low on silicon, on average, and 0.5 eV too high on germanium. Barriers for holes were 0.7 eV too high on average, and Al₂O₃'s and HfO₂'s on silicon 0.9 to 2.3 eV too high. Nine of the alloy channels weren't compared, SiGe among them. The channel's gap, which the barrier for electrons subtracts, is unchecked, as are the density, the permittivity and the bonds.", "properties": {}}, "caveats": ["The potential feels no long-range field, and it sets where the ions near the interface end up, and so the interface's dipole. Melting eight pairs again in r²SCAN moved their mean barriers by up to 0.7 eV, and the standard errors leave that out.", "A stack has a gap if r²SCAN gives it over 0.3 eV at its one k-point. The others are averaged in, and the mean is unsound if they are the majority.", "By our own rule, a cell is partly crystallised if its cations' strongest Bragg peak is over half a perfect crystal's. Glassy ones have 0.15 to 0.4 of it, and some lie between.", "The hybrid's gaps of these glasses can miss those of real films by about 2 eV either way. Silica's is 9.9 eV against a measured 8.9 (Afanas'ev and Stesmans, 2000)."], "this_stack": {"electron_barrier_ev": 0.539, "hole_barrier_ev": 1.628, "r2scan_gap_at_one_k_point_ev": 2.084}, "mean_of_all_stacks": {"electron_barrier_ev": 0.471, "hole_barrier_ev": 1.696, "percent_with_a_gap": 100.0}, "partly_crystallised": false, "strongest_bragg_peak_of_the_cations": 0.249, "mean_atom_of_the_channel_faces": {"bonds_to_insulator_anions": 1.938, "bonds_to_insulator_cations": 0.0, "bonds_along_the_face": 0.0, "share_with_under_four_bonds": 0.062}, "largest_force_left_ev_angstrom": 0.184, "quench_ps": 14.4, "structure_from_learned_potential": {"lattice_angstrom": [[10.9, 0.0, 0.0], [0.0, 10.9, 0.0], [0.0, 0.0, 37.493]], "sites_fractional": [["Ga", 0.0137, 0.0121, 0.3603], ["Ga", 0.2358, 0.2227, 0.3667], ["Ga", 0.022, 0.5252, 0.356], ["Ga", 0.2423, 0.7377, 0.3562], ["Ga", 0.4548, 0.9584, 0.368], ["Ga", 0.8113, 0.3044, 0.3706], ["Ga", 0.517, 0.5119, 0.3582], ["Ga", 0.7945, 0.7961, 0.368], ["P", 0.1355, 0.3714, 0.3275], ["P", 0.375, 0.1165, 0.33], ["P", 0.1255, 0.8768, 0.3241], ["P", 0.3815, 0.6222, 0.3237], ["P", 0.6424, 0.3735, 0.3301], ["P", 0.8779, 0.1411, 0.3295], ["P", 0.6267, 0.8788, 0.332], ["P", 0.8755, 0.6431, 0.3277], ["Ga", 0.004, 0.2541, 0.2908], ["Ga", 0.2526, 0.0024, 0.29], ["Ga", 0.0012, 0.7544, 0.289], ["Ga", 0.2519, 0.4962, 0.2896], ["Ga", 0.5039, 0.2482, 0.2929], ["Ga", 0.7495, 0.0074, 0.293], ["Ga", 0.5088, 0.7558, 0.2906], ["Ga", 0.7528, 0.5058, 0.2912], ["P", 0.125, 0.125, 0.2544], ["P", 0.375, 0.375, 0.2544], ["P", 0.125, 0.625, 0.2544], ["P", 0.375, 0.875, 0.2544], ["P", 0.625, 0.125, 0.2544], ["P", 0.875, 0.375, 0.2544], ["P", 0.625, 0.625, 0.2544], ["P", 0.875, 0.875, 0.2544], ["Ga", 0.0, 0.0, 0.218], ["Ga", 0.25, 0.25, 0.218], ["Ga", 0.0, 0.5, 0.218], ["Ga", 0.25, 0.75, 0.218], ["Ga", 0.5, 0.0, 0.218], ["Ga", 0.75, 0.25, 0.218], ["Ga", 0.5, 0.5, 0.218], ["Ga", 0.75, 0.75, 0.218], ["P", 0.125, 0.375, 0.1817], ["P", 0.375, 0.125, 0.1817], ["P", 0.125, 0.875, 0.1817], ["P", 0.375, 0.625, 0.1817], ["P", 0.625, 0.375, 0.1817], ["P", 0.875, 0.125, 0.1817], ["P", 0.625, 0.875, 0.1817], ["P", 0.875, 0.625, 0.1817], ["Ga", 0.0, 0.25, 0.1454], ["Ga", 0.25, 0.0, 0.1454], ["Ga", 0.0, 0.75, 0.1454], ["Ga", 0.25, 0.5, 0.1454], ["Ga", 0.5, 0.25, 0.1454], ["Ga", 0.75, 0.0, 0.1454], ["Ga", 0.5, 0.75, 0.1454], ["Ga", 0.75, 0.5, 0.1454], ["P", 0.125, 0.125, 0.109], ["P", 0.375, 0.375, 0.109], ["P", 0.125, 0.625, 0.109], ["P", 0.375, 0.875, 0.109], ["P", 0.625, 0.125, 0.109], ["P", 0.875, 0.375, 0.109], ["P", 0.625, 0.625, 0.109], ["P", 0.875, 0.875, 0.109], ["Ga", 0.0059, 0.9996, 0.0709], ["Ga", 0.247, 0.2507, 0.0704], ["Ga", 0.9982, 0.505, 0.071], ["Ga", 0.2511, 0.7474, 0.0727], ["Ga", 0.4996, 0.9997, 0.0727], ["Ga", 0.7519, 0.2483, 0.0728], ["Ga", 0.4971, 0.497, 0.0726], ["Ga", 0.7526, 0.7503, 0.0734], ["P", 0.1175, 0.3793, 0.0322], ["P", 0.3797, 0.1228, 0.0335], ["P", 0.136, 0.8728, 0.0343], ["P", 0.3684, 0.6169, 0.0354], ["P", 0.6261, 0.3748, 0.0377], ["P", 0.8777, 0.1266, 0.034], ["P", 0.6259, 0.8701, 0.038], ["P", 0.8769, 0.64, 0.0341], ["Ga", 0.9527, 0.2874, 0.9969], ["Ga", 0.2934, 0.9614, 0.9978], ["Ga", 0.014, 0.7526, 0.9953], ["Ga", 0.2239, 0.5263, 0.9948], ["Ga", 0.5347, 0.2308, 0.9997], ["Ga", 0.7393, 0.0051, 0.0024], ["Ga", 0.5102, 0.7327, 0.0035], ["Ga", 0.738, 0.5156, 0.0033], ["Sr", 0.4252, 0.1346, 0.6091], ["Nb", 0.571, 0.0408, 0.6895], ["Sr", 0.7822, 0.5513, 0.4293], ["O", 0.5124, 0.7809, 0.808], ["O", 0.0552, 0.4082, 0.7209], ["Sr", 0.291, 0.9184, 0.5215], ["O", 0.599, 0.9887, 0.6386], ["Sr", 0.2176, 0.795, 0.9332], ["Sr", 0.2855, 0.7024, 0.822], ["O", 0.165, 0.1141, 0.8752], ["O", 0.2727, 0.5145, 0.4687], ["O", 0.628, 0.1074, 0.9819], ["O", 0.4425, 0.0537, 0.8887], ["O", 0.4532, 0.3526, 0.5882], ["O", 0.0511, 0.4614, 0.6345], ["O", 0.3257, 0.9549, 0.5843], ["Sr", 0.8397, 0.4627, 0.8163], ["Sr", 0.0922, 0.9564, 0.8288], ["O", 0.1903, 0.8407, 0.7811], ["Nb", 0.6199, 0.7275, 0.5114], ["O", 0.1236, 0.1069, 0.3856], ["Sr", 0.9257, 0.5429, 0.6817], ["Sr", 0.7204, 0.045, 0.4135], ["O", 0.1877, 0.7918, 0.8709], ["Sr", 0.9292, 0.9859, 0.7217], ["O", 0.6745, 0.8251, 0.8979], ["O", 0.7574, 0.2609, 0.4141], ["Nb", 0.3299, 0.1266, 0.8602], ["O", 0.8418, 0.4066, 0.979], ["Sr", 0.1126, 0.6397, 0.5992], ["O", 0.3268, 0.6308, 0.6049], ["Sr", 0.4538, 0.3939, 0.4493], ["O", 0.7922, 0.0351, 0.4741], ["O", 0.5043, 0.8469, 0.4968], ["Sr", 0.9941, 0.726, 0.7707], ["Sr", 0.9212, 0.849, 0.4559], ["O", 0.4077, 0.84, 0.9756], ["O", 0.3388, 0.0674, 0.8137], ["Sr", 0.7839, 0.6337, 0.5828], ["O", 0.7048, 0.9477, 0.7059], ["O", 0.5232, 0.1305, 0.7365], ["O", 0.151, 0.8857, 0.4686], ["Sr", 0.8214, 0.8664, 0.6451], ["O", 0.6802, 0.316, 0.7934], ["O", 0.9491, 0.7973, 0.5949], ["O", 0.6658, 0.6928, 0.637], ["Sr", 0.9644, 0.3497, 0.5816], ["O", 0.696, 0.6221, 0.7687], ["O", 0.6104, 0.6119, 0.98], ["Sr", 0.2737, 0.0491, 0.4362], ["O", 0.5398, 0.5423, 0.4039], ["O", 0.2348, 0.3056, 0.7647], ["Sr", 0.2597, 0.2432, 0.9588], ["O", 0.9761, 0.6299, 0.4515], ["Sr", 0.153, 0.3788, 0.8331], ["O", 0.9962, 0.8419, 0.9535], ["Nb", 0.8266, 0.8178, 0.9213], ["O", 0.775, 0.7896, 0.52], ["O", 0.9133, 0.7574, 0.7025], ["Sr", 0.4913, 0.4811, 0.9392], ["O", 0.0014, 0.2694, 0.7987], ["Sr", 0.1208, 0.3991, 0.429], ["Sr", 0.6512, 0.359, 0.552], ["Sr", 0.0249, 0.5246, 0.5067], ["O", 0.3364, 0.1088, 0.4958], ["O", 0.8652, 0.6537, 0.9198], ["O", 0.8977, 0.9447, 0.7899], ["Sr", 0.4661, 0.7975, 0.6174], ["Sr", 0.2789, 0.4175, 0.631], ["O", 0.9882, 0.4463, 0.8693], ["Sr", 0.5524, 0.9688, 0.936], ["O", 0.4687, 0.7116, 0.7355], ["O", 0.8684, 0.676, 0.822], ["O", 0.4283, 0.5172, 0.7888], ["O", 0.142, 0.6212, 0.3797], ["Sr", 0.3773, 0.9313, 0.7592], ["O", 0.1122, 0.6334, 0.9741], ["Sr", 0.1856, 0.6938, 0.441], ["Sr", 0.8618, 0.9976, 0.5412], ["Sr", 0.9882, 0.4641, 0.9327], ["O", 0.3629, 0.2932, 0.8533], ["O", 0.1188, 0.1378, 0.7219], ["O", 0.6013, 0.3027, 0.4895], ["Sr", 0.6829, 0.7061, 0.7047], ["O", 0.5859, 0.207, 0.6699], ["Sr", 0.0085, 0.6623, 0.8666], ["Sr", 0.688, 0.3097, 0.7271], ["O", 0.922, 0.4279, 0.3858], ["Nb", 0.0654, 0.2699, 0.7509], ["O", 0.7245, 0.4889, 0.6958], ["O", 0.0335, 0.3215, 0.4802], ["Nb", 0.5336, 0.6481, 0.7771], ["O", 0.2783, 0.4708, 0.9512], ["O", 0.0309, 0.2493, 0.9548], ["O", 0.9268, 0.0686, 0.6471], ["Sr", 0.4614, 0.2839, 0.7929], ["O", 0.5044, 0.9941, 0.4134], ["O", 0.2979, 0.2767, 0.4092], ["Sr", 0.0279, 0.0493, 0.9281], ["O", 0.4147, 0.9727, 0.6906], ["O", 0.9028, 0.9175, 0.3868], ["Sr", 0.7409, 0.8344, 0.8314], ["Sr", 0.3692, 0.5174, 0.5518], ["O", 0.7343, 0.7634, 0.4124], ["O", 0.7617, 0.3788, 0.6111], ["Sr", 0.034, 0.2477, 0.6666], ["Sr", 0.1786, 0.2438, 0.5221], ["O", 0.2299, 0.1926, 0.6396], ["Sr", 0.8181, 0.1496, 0.7951], ["O", 0.6979, 0.1334, 0.5564], ["O", 0.1544, 0.46, 0.5565], ["O", 0.3706, 0.4177, 0.6892], ["Sr", 0.5643, 0.0917, 0.503], ["O", 0.2308, 0.015, 0.9552], ["O", 0.4717, 0.2882, 0.9584], ["O", 0.6202, 0.6216, 0.4733], ["O", 0.8912, 0.2083, 0.7364], ["O", 0.5709, 0.6446, 0.5524], ["Sr", 0.7395, 0.162, 0.6212], ["Sr", 0.1154, 0.0177, 0.608], ["Sr", 0.2665, 0.5117, 0.7393], ["Sr", 0.5206, 0.7588, 0.4274], ["O", 0.7694, 0.9278, 0.9589], ["O", 0.9139, 0.8952, 0.8839], ["O", 0.3422, 0.8317, 0.3867], ["O", 0.8477, 0.4724, 0.5396], ["Sr", 0.5898, 0.4545, 0.6471], ["Sr", 0.3318, 0.2069, 0.7022], ["O", 0.13, 0.5674, 0.7997], ["Sr", 0.823, 0.2559, 0.478], ["O", 0.0337, 0.1311, 0.5586]]}, "structure_after_r2scan": {"lattice_angstrom": [[10.9, 0.0, 0.0], [0.0, 10.9, 0.0], [0.0, 0.0, 37.493]], "sites_fractional": [["Ga", 0.0057, 0.0091, 0.3607], ["Ga", 0.2282, 0.2189, 0.368], ["Ga", 0.0192, 0.5228, 0.3572], ["Ga", 0.2372, 0.7363, 0.3576], ["Ga", 0.4485, 0.9587, 0.3695], ["Ga", 0.8061, 0.3004, 0.371], ["Ga", 0.5069, 0.5078, 0.358], ["Ga", 0.787, 0.792, 0.3672], ["P", 0.1333, 0.3703, 0.3279], ["P", 0.3709, 0.116, 0.331], ["P", 0.1219, 0.8759, 0.3248], ["P", 0.376, 0.6231, 0.3235], ["P", 0.6391, 0.374, 0.3303], ["P", 0.8745, 0.1405, 0.3293], ["P", 0.6215, 0.8796, 0.3321], ["P", 0.8745, 0.6411, 0.3276], ["Ga", 0.0027, 0.2533, 0.2909], ["Ga", 0.2509, 0.0008, 0.2905], ["Ga", 0.0, 0.7528, 0.289], ["Ga", 0.2495, 0.4945, 0.2896], ["Ga", 0.5021, 0.247, 0.2933], ["Ga", 0.7473, 0.0061, 0.2931], ["Ga", 0.5069, 0.7546, 0.2908], ["Ga", 0.7517, 0.5048, 0.2913], ["P", 0.125, 0.125, 0.2544], ["P", 0.375, 0.375, 0.2544], ["P", 0.125, 0.625, 0.2544], ["P", 0.375, 0.875, 0.2544], ["P", 0.625, 0.125, 0.2544], ["P", 0.875, 0.375, 0.2544], ["P", 0.625, 0.625, 0.2544], ["P", 0.875, 0.875, 0.2544], ["Ga", 0.0, 0.0, 0.218], ["Ga", 0.25, 0.25, 0.218], ["Ga", 0.0, 0.5, 0.218], ["Ga", 0.25, 0.75, 0.218], ["Ga", 0.5, 0.0, 0.218], ["Ga", 0.75, 0.25, 0.218], ["Ga", 0.5, 0.5, 0.218], ["Ga", 0.75, 0.75, 0.218], ["P", 0.125, 0.375, 0.1817], ["P", 0.375, 0.125, 0.1817], ["P", 0.125, 0.875, 0.1817], ["P", 0.375, 0.625, 0.1817], ["P", 0.625, 0.375, 0.1817], ["P", 0.875, 0.125, 0.1817], ["P", 0.625, 0.875, 0.1817], ["P", 0.875, 0.625, 0.1817], ["Ga", 0.0, 0.25, 0.1454], ["Ga", 0.25, 0.0, 0.1454], ["Ga", 0.0, 0.75, 0.1454], ["Ga", 0.25, 0.5, 0.1454], ["Ga", 0.5, 0.25, 0.1454], ["Ga", 0.75, 0.0, 0.1454], ["Ga", 0.5, 0.75, 0.1454], ["Ga", 0.75, 0.5, 0.1454], ["P", 0.125, 0.125, 0.109], ["P", 0.375, 0.375, 0.109], ["P", 0.125, 0.625, 0.109], ["P", 0.375, 0.875, 0.109], ["P", 0.625, 0.125, 0.109], ["P", 0.875, 0.375, 0.109], ["P", 0.625, 0.625, 0.109], ["P", 0.875, 0.875, 0.109], ["Ga", 0.0051, 0.9992, 0.071], ["Ga", 0.2471, 0.2493, 0.0703], ["Ga", 0.9989, 0.504, 0.0716], ["Ga", 0.2508, 0.7465, 0.0725], ["Ga", 0.4987, 0.0005, 0.0723], ["Ga", 0.7516, 0.248, 0.0727], ["Ga", 0.4965, 0.4975, 0.0726], ["Ga", 0.7516, 0.7508, 0.0736], ["P", 0.1179, 0.3782, 0.0338], ["P", 0.3749, 0.1202, 0.0336], ["P", 0.1321, 0.8702, 0.0349], ["P", 0.3666, 0.6141, 0.0352], ["P", 0.6233, 0.373, 0.038], ["P", 0.8771, 0.1253, 0.0342], ["P", 0.6262, 0.8709, 0.0379], ["P", 0.8755, 0.6366, 0.0354], ["Ga", 0.9587, 0.2862, 0.9983], ["Ga", 0.2857, 0.9589, 0.9976], ["Ga", 0.011, 0.7455, 0.9966], ["Ga", 0.2208, 0.5177, 0.9944], ["Ga", 0.5267, 0.2308, 0.0001], ["Ga", 0.7376, 0.0067, 0.0015], ["Ga", 0.5077, 0.7343, 0.0042], ["Ga", 0.7381, 0.5128, 0.004], ["Sr", 0.3695, 0.1117, 0.6072], ["Nb", 0.5192, 0.0197, 0.6871], ["Sr", 0.7668, 0.5355, 0.4273], ["O", 0.4977, 0.716, 0.8183], ["O", 0.0028, 0.3872, 0.7217], ["Sr", 0.257, 0.8923, 0.5222], ["O", 0.5498, 0.9706, 0.6365], ["Sr", 0.2013, 0.7879, 0.9317], ["Sr", 0.2516, 0.6863, 0.8201], ["O", 0.133, 0.0835, 0.8742], ["O", 0.2467, 0.4925, 0.4757], ["O", 0.6203, 0.1062, 0.9831], ["O", 0.4014, 0.0631, 0.897], ["O", 0.392, 0.3244, 0.5847], ["O", 0.9967, 0.4373, 0.6345], ["O", 0.268, 0.9289, 0.5861], ["Sr", 0.7932, 0.4349, 0.8154], ["Sr", 0.0449, 0.9314, 0.831], ["O", 0.1459, 0.8252, 0.7819], ["Nb", 0.5798, 0.6938, 0.5115], ["O", 0.1133, 0.1048, 0.3865], ["Sr", 0.878, 0.5241, 0.6821], ["Sr", 0.711, 0.046, 0.4133], ["O", 0.1581, 0.7677, 0.8703], ["Sr", 0.8774, 0.965, 0.7177], ["O", 0.6566, 0.8112, 0.9034], ["O", 0.7521, 0.2622, 0.4151], ["Nb", 0.2976, 0.1012, 0.8603], ["O", 0.8441, 0.4028, 0.9811], ["Sr", 0.0633, 0.6183, 0.6003], ["O", 0.2786, 0.6091, 0.6053], ["Sr", 0.4325, 0.3877, 0.4493], ["O", 0.7682, 0.0149, 0.4745], ["O", 0.4632, 0.8125, 0.4969], ["Sr", 0.9465, 0.7106, 0.7708], ["Sr", 0.9074, 0.8357, 0.4524], ["O", 0.4027, 0.8403, 0.9765], ["O", 0.3339, 0.0348, 0.8158], ["Sr", 0.7331, 0.6009, 0.5834], ["O", 0.6529, 0.9282, 0.7041], ["O", 0.4656, 0.1045, 0.734], ["O", 0.1295, 0.8658, 0.4677], ["Sr", 0.7604, 0.8454, 0.6428], ["O", 0.6316, 0.2864, 0.7935], ["O", 0.8999, 0.7705, 0.5973], ["O", 0.6081, 0.6723, 0.637], ["Sr", 0.9125, 0.326, 0.58], ["O", 0.653, 0.5652, 0.7661], ["O", 0.6119, 0.6135, 0.982], ["Sr", 0.2548, 0.0301, 0.4369], ["O", 0.5198, 0.5366, 0.4038], ["O", 0.1818, 0.278, 0.7648], ["Sr", 0.2657, 0.231, 0.9459], ["O", 0.9593, 0.6134, 0.4519], ["Sr", 0.1102, 0.3545, 0.8307], ["O", 0.9851, 0.8308, 0.9546], ["Nb", 0.8161, 0.8071, 0.9227], ["O", 0.7218, 0.7642, 0.528], ["O", 0.8589, 0.737, 0.7036], ["Sr", 0.487, 0.4886, 0.9424], ["O", 0.9484, 0.2481, 0.7978], ["Sr", 0.0967, 0.3749, 0.4317], ["Sr", 0.5953, 0.3399, 0.549], ["Sr", 0.9855, 0.5038, 0.5074], ["O", 0.3028, 0.0832, 0.4983], ["O", 0.8546, 0.643, 0.9212], ["O", 0.8526, 0.9171, 0.7918], ["Sr", 0.403, 0.7825, 0.6234], ["Sr", 0.2255, 0.3943, 0.6285], ["O", 0.9561, 0.4232, 0.8701], ["Sr", 0.5431, 0.9691, 0.9371], ["O", 0.4327, 0.7031, 0.7434], ["O", 0.823, 0.6484, 0.8218], ["O", 0.384, 0.482, 0.7868], ["O", 0.1368, 0.6205, 0.3809], ["Sr", 0.3255, 0.9131, 0.755], ["O", 0.1095, 0.6279, 0.9754], ["Sr", 0.171, 0.6698, 0.4441], ["Sr", 0.8159, 0.9743, 0.5399], ["Sr", 0.9829, 0.4565, 0.933], ["O", 0.3141, 0.2676, 0.8521], ["O", 0.0669, 0.1146, 0.7201], ["O", 0.5675, 0.2761, 0.4868], ["Sr", 0.6326, 0.6823, 0.7052], ["O", 0.5326, 0.1872, 0.6687], ["Sr", 0.9777, 0.6357, 0.863], ["Sr", 0.637, 0.2936, 0.7265], ["O", 0.9188, 0.4221, 0.3856], ["Nb", 0.0118, 0.2451, 0.7499], ["O", 0.6757, 0.4664, 0.6925], ["O", 0.0046, 0.3019, 0.4822], ["Nb", 0.4987, 0.6086, 0.78], ["O", 0.2731, 0.4644, 0.9506], ["O", 0.0356, 0.2468, 0.9562], ["O", 0.8702, 0.0492, 0.6467], ["Sr", 0.415, 0.251, 0.7912], ["O", 0.4962, 0.991, 0.4155], ["O", 0.2835, 0.2702, 0.4112], ["Sr", 0.006, 0.0441, 0.9329], ["O", 0.3661, 0.9411, 0.6866], ["O", 0.8929, 0.9148, 0.3867], ["Sr", 0.7025, 0.8086, 0.8358], ["Sr", 0.3144, 0.498, 0.5494], ["O", 0.728, 0.7497, 0.4108], ["O", 0.7044, 0.3664, 0.6075], ["Sr", 0.9815, 0.2274, 0.6655], ["Sr", 0.1434, 0.2192, 0.5246], ["O", 0.1768, 0.1701, 0.6391], ["Sr", 0.7684, 0.1202, 0.7936], ["O", 0.6549, 0.1139, 0.5543], ["O", 0.1016, 0.4404, 0.559], ["O", 0.3134, 0.3972, 0.6882], ["Sr", 0.5311, 0.0676, 0.4993], ["O", 0.2133, 0.0078, 0.9562], ["O", 0.4694, 0.2908, 0.9586], ["O", 0.6062, 0.6057, 0.4706], ["O", 0.8392, 0.185, 0.7353], ["O", 0.5288, 0.5887, 0.5476], ["Sr", 0.6853, 0.1467, 0.6189], ["Sr", 0.0602, 0.9916, 0.608], ["Sr", 0.2164, 0.4853, 0.7403], ["Sr", 0.5145, 0.7533, 0.4264], ["O", 0.7719, 0.9397, 0.9569], ["O", 0.893, 0.8771, 0.8832], ["O", 0.3363, 0.8328, 0.3873], ["O", 0.8024, 0.4384, 0.5354], ["Sr", 0.536, 0.4393, 0.645], ["Sr", 0.2785, 0.1873, 0.6998], ["O", 0.0905, 0.5517, 0.8009], ["Sr", 0.7921, 0.2433, 0.4824], ["O", 0.9857, 0.1112, 0.5589]]}, "definitions": "The barrier for holes is the channel's valence edge less the insulator's, and that for electrons is the insulator's conduction edge less the channel's. By our own rule, the glass's valence edge passes over one filled level for every 20 anions, which in oxides usually puts it 0.2 to 0.7 eV under the highest, and with nitrogen can put it further. Its conduction edge passes over up to as many empty levels that are spread over fewer than ten atoms.", "run_times": ["r²SCAN and HSE06 on the channel's crystal in our DFT code (8 atoms): 15 s on 16 vCPUs (AMD EPYC).", "melt, quench and vibrations of the glass with PET-MAD, 6 runs (94 atoms): 1,739 to 2,631 s each on 4 vCPUs (AMD EPYC).", "r²SCAN relaxation of the glass in our DFT code, 6 runs (94 atoms): 145 to 549 s each on 16 vCPUs (AMD EPYC, Intel Xeon).", "levels of the glass in our DFT code, once with HSE06 and twice with dielectric-dependent PBE0, 6 runs (94 atoms): 224 to 423 s each on 16 vCPUs (AMD EPYC, Intel Xeon).", "melt and quench of the insulator on the channel with PET-MAD, 10 runs (219 atoms): 458 to 4,685 s each on 16 vCPUs (AMD EPYC, Intel Xeon).", "r²SCAN relaxation of the stack in our DFT code, 10 runs (219 atoms): 253 to 476 s each on 16 vCPUs (AMD EPYC, Intel Xeon)."]}